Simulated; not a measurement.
{"formula": "Ca2InRh3O8", "space_group": "R3m", "property": "Bader charges", "method": {"name": "r²SCAN, with Bader's analysis of the density", "program": "our DFT code", "known_error": "In our tests on over 100 crystals, our DFT code's and VASP's mean charges of an element differed by 0.01 e in the median, and by about 0.3 e at most, in perchlorates, where our DFT code's match a calculation with all the electrons."}, "notes": ["Sites are numbered by element in the order of the structure's list, and are given only where an element's atoms differ by 0.05 e or more.", "A Bader charge is not an oxidation state: in a salt it's usually smaller, and in an alloy it also counts how the atoms share the space.", "Our own script averages the atoms' charges, and gives any maximum of the density on a bond between two like atoms of a non-metal or metalloid to those atoms.", "The remaining notes are on the crystal's structure and ground state.", "The gap of an oxide of Zn, Cd, In or tetravalent Sn in r²SCAN is often half the real one."], "values": {"mean_charges_e": {"Ca": 1.56, "In": 1.79, "Rh": 1.33, "O": -1.11}, "charges_of_unlike_sites_e": {"O1": -1.01, "O2": -1.06, "O3": -1.12, "O4": -1.16}, "mean_basin_volumes_Å3": {"Ca": 11.9, "In": 16.2, "Rh": 12.6, "O": 12.6}}, "structure": {"cell": {"a": 6.359, "c": 15.287}, "sites": [["Ca", "3a", 0, 0, 0], ["Ca", "3a", 0, 0, 0.3796], ["In", "3a", 0, 0, 0.6161], ["Rh", "9b", 0.1694, 0.8306, 0.833], ["O", "3a", 0, 0, 0.2308], ["O", "3a", 0, 0, 0.7627], ["O", "9b", 0.1519, 0.8481, 0.1], ["O", "9b", 0.1764, 0.8236, 0.571]], "relaxed_in": "r²SCAN", "starting_structure": "a calculated one from the Alexandria database"}, "ground_state": {"method": "r²SCAN", "program": "our DFT code", "energy_above_hull_meV_per_atom": 114, "magnetic_order": "none"}, "run_times": {"this_property": ["Our DFT code, r²SCAN single point with Bader charges (14 atoms, 6×6×6 k-mesh): 25 s on 4 vCPUs (AMD EPYC)."]}}